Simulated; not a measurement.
{"formula": "Li3MnPtO6", "space_group": "C2", "property": "Bader charges", "method": {"name": "r²SCAN, with Bader's analysis of the density", "program": "our DFT code", "known_error": "In our tests on over 100 crystals, our DFT code's and VASP's mean charges of an element differed by 0.01 e in the median, and by about 0.3 e at most, in perchlorates, where our DFT code's match a calculation with all the electrons."}, "notes": ["Sites are numbered by element in the order of the structure's list, and are given only where an element's atoms differ by 0.05 e or more.", "A Bader charge is not an oxidation state: in a salt it's usually smaller, and in an alloy it also counts how the atoms share the space.", "Our own script averages the atoms' charges, and gives any maximum of the density on a bond between two like atoms of a non-metal or metalloid to those atoms.", "Electrons between the atoms, as in an electride, count as an atom's unless the density has a maximum there.", "The values leave out spin–orbit coupling.", "The remaining notes are on the crystal's structure and ground state.", "Without a U, r²SCAN can turn an insulating oxide or halide with moments into a metal.", "r²SCAN can give a metal moments that are too large, or that the real one lacks, and can choose the wrong order."], "structure": {"cell": {"a": 5.117, "b": 8.602, "c": 5.163, "beta": 111.65}, "sites": [["Li", "2a", 0, 0, 0], ["Li", "2a", 0, 0.3415, 0], ["Li", "2b", 0, 0.5022, 0.5], ["Mn", "2b", 0, 0.8229, 0.5], ["Pt", "2b", 0, 0.1644, 0.5], ["O", "4c", 0.219, 0.9852, 0.7207], ["O", "4c", 0.235, 0.8229, 0.2845], ["O", "4c", 0.2453, 0.1737, 0.2747]], "relaxed_in": "r²SCAN", "starting_structure": "a calculated one from the Open Quantum Materials Database"}, "values": {"mean_charges_e": {"Li": 0.91, "Mn": 1.97, "Pt": 1.73, "O": -1.07}, "charges_of_unlike_sites_e": {"O1": -1.1, "O2": -1.01, "O3": -1.1}, "mean_basin_volumes_Å3": {"Li": 3.0, "Mn": 6.5, "Pt": 11.8, "O": 13.1}}, "ground_state": {"method": "r²SCAN", "program": "our DFT code", "energy_above_hull_meV_per_atom": 83, "magnetic_order": "ferrimagnetic"}, "notes_on_the_results": {"notes": ["The remaining notes are on the crystal's structure and ground state.", "Spin–orbit coupling takes the ground state's density of states at the Fermi level from 0.14 to 0.23 per eV per atom."]}, "run_times": {"this_property": ["Our DFT code, r²SCAN single point with Bader charges (11 atoms, 768 k-points, spin-polarised): 55 s on 16 vCPUs (Intel Xeon)."]}}